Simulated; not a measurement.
{"formula": "Tl2LaMnBr8", "space_group": "P-1", "property": "band gap", "method": {"name": "HSE06, without phonons or spin–orbit coupling, but for the values that name the coupling", "program": "dft", "known_error": "In our tests on 44 magnetic insulators of 3d metals, HSE06 missed the measured gap, mostly an edge of absorption, by 0.7 eV on average, and was usually too wide."}, "notes": ["The least direct gap is taken within one spin.", "HSE06's band edges were sought on its k-mesh, at points where the ground state's bands lie at or near their edges, and where its own levels pointed to a narrower gap. So a place that symmetry doesn't fix is usually taken from those bands, and is only rough.", "HSE06 can hold up moments and open a false gap in a compound that is really a metal, as many with one d electron or a mixed valence are.", "That is with the moments along c, and is only an estimate, since a magnet's band edges may be other states in the two methods.", "Coordinates of k are in the reciprocal axes of the conventional cell.", "The remaining notes are on the crystal's structure and ground state.", "r²SCAN+U+rVV10 can choose the wrong magnetic order, or give one to a crystal that really has none."], "caution": "The crystal's structure or ground state is in some doubt; see the notes after the results.", "structure": {"cell": {"a": 6.765, "b": 7.241, "c": 8.389, "alpha": 77.5, "beta": 74.47, "gamma": 87.7}, "sites": [["Tl", "2i", 0.5628, 0.5268, 0.705], ["La", "1a", 0, 0, 0], ["Mn", "1b", 0, 0, 0.5], ["Br", "2i", 0.1296, 0.6823, 0.5689], ["Br", "2i", 0.2711, 0.0769, 0.2141], ["Br", "2i", 0.2175, 0.6459, 0.0144], ["Br", "2i", 0.2674, 0.143, 0.658]], "relaxed_in": "r²SCAN+U+rVV10 (U = 1.7 eV on Mn)", "starting_structure": "a calculated one from the Alexandria database"}, "values": {"band_gap_eV": 0.76, "gap_type": "indirect", "valence_top_at": "near k = (0.12, 0, 0.52)", "conduction_bottom_at": "zone-boundary point k = (0, 0.5, 0)", "least_direct_gap_eV": 0.98, "least_direct_gap_at": "zone-boundary point k = (0, 0.5, 0)", "band_gap_with_spin_orbit_eV": 0.75, "sizes_of_the_largest_moments_within_atomic_spheres_μB": {"Mn": 3.98}}, "ground_state": {"method": "r²SCAN+U+rVV10", "program": "dft", "energy_above_hull_meV_per_atom": 113, "band_gap_eV": 0.17, "band_gap_with_spin_orbit_eV": 0.16, "magnetic_order": "ferromagnetic", "kind_of_order_is_decided_in_this_method": false}, "notes_on_the_results": {"notes": ["Both edges belong to the majority spin.", "The gap with spin–orbit coupling is HSE06's, less the 0.01 eV that the coupling takes from the gap in r²SCAN+U+rVV10 on this structure.", "The coupling changes the ground state's gap by at most a third, and on average narrows its direct gaps by under a third of the least one, so the bands are taken not to be inverted by it.", "The remaining notes are on the crystal's structure and ground state.", "The crystal's relaxation moved far from the starting structure.", "The magnetic order is undecided, since the lowest states are too close to rank with confidence."]}, "run_times": {"this_property": ["HSE06 single point with band energies, 3 runs (12 atoms, 18 k-points, spin-polarised): from 29 s (bands at 7 k-points) to 69 s (bands at 11 k-points) on 16 vCPUs (Intel Xeon), summing to 2.5 min.", "PBEsol+U single point, 2 runs (12 atoms, 8 k-points, spin-polarised): 4 to 5 s each on 4 vCPUs (AMD EPYC).", "PBEsol+U search for the lowest filling of the orbitals (12 atoms, 8 k-points, spin-polarised, light settings): 6 s on 4 vCPUs (AMD EPYC).", "Together these used 41 vCPU-minutes."]}}